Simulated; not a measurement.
{"what": "Modifying a surface, as before an etch: added Br, on bare Pd(111)", "coverage": "4 Br atoms in the cell, which is 5.1 per nm², or 1/3 for each (1×1) cell of the unreconstructed face", "series": "The coverage changes, through 1, 3, 4, 6, 9 and 12 in the cell.", "method": "Plane-wave PAW DFT in our DFT code, with a smooth cutoff centred on 570 eV, a shifted 4×4 mesh, a dipole correction, and Gaussian smearing of 0.2 eV, extrapolated to zero. Slabs and gases were relaxed in r²SCAN+rVV10. RPBE and rev-vdW-DF2 are single points on the r²SCAN+rVV10 structures and lattice, and of those only rev-vdW-DF2 has dispersion. The cell keeps the untreated lattice, so a modified layer can be strained. Energies have no zero-point, thermal or spin–orbit terms, and none is a barrier. Each slab's energy had a search for lower electronic states, spin-polarised ones included. Each gas is the lowest of a few shapes, in each functional's own lowest spin, which needn't be the measured ground state.", "starting_surface": "Pd₆₀, over 78.6 Å². The slab was cut from the bulk crystal, with 5 atomic layers. The lowest 2 are held at the bulk's places.", "search": "Basin hopping with short anneals, on the learned potentials PET-MAD-XS and PET-MAD-S (1.6), which have no spin, tried 9,884 structures, with the added atoms on the surface, in its bonds and beneath it. The lowest structures with other added elements were also tried here, first on a learned potential. The surface's own atoms could move, but none was added or lost. A structure didn't count if a molecule had come off, if two like added atoms had bonded, if one lay among the held atoms, or if it stood over 6 Å above the starting top. DFT calculated 11 of them and relaxed 3, with PET-MAD-S choosing the optimiser's steps. The lowest in this cell needn't be the real surface's form, nor one that it can reach.", "known_errors": "This kind's check against measurements passed for structures, and missed for energies and levels. In r²SCAN+rVV10, 25 bond lengths of adatoms on metals, Si and Ge were off by a mean 1.3% (0.03 Å), and the commonest site was right in all 30 layers, though for I on Ni(100) the lowest structure was a rebuilt one, and not the measured overlayer. It overbound H, O, Cl and I on metals by a mean 12% of the bond to the free atom (0.41 eV in 14 cases, against a mark of 8%), and by 28% in the four with a halogen. On those 14, rev-vdW-DF2 erred by 12% and RPBE by 5%. They take the lowest calculated coverage, which can be below the measured one. In r²SCAN+rVV10, eight changes of a work function, ionisation energy or electron affinity were off by a mean 38% (0.51 eV, against a mark of 25%), and 11 of 12 measured signs were right. The largest error was 87% (2.6 eV), for O on diamond, where the search found a rebuilt layer that the real surface needn't have. Against nine measured enthalpies of reactions among main-group gases, the bare electronic energies were off by a mean 2% (0.16 eV) in r²SCAN+rVV10, 8% in RPBE, 5% in rev-vdW-DF2 and 2% in HSE06. Against four of tungsten's fluorides, which also lack spin–orbit coupling, r²SCAN+rVV10 overbound by a mean 7% (0.9 eV). Removal energies haven't been checked against measurements, and aren't etch rates. They can jump by several eV between coverages, with how well the hole heals. Of about 1,600 whose remaining atoms another calculation also reached, a fifth were over 10% lower with the rest in its lowest known form. RPBE's removal energies can be far below the others'. In one test each on Si, TiN and HfO₂, relaxing the slabs in RPBE at its own volume raised them by 1, 5 and 19% (up to 0.65 eV), which closed under a fifth of that difference. A second search, twice as hard and from another seed, ended over 0.05 eV a cell above or below the first in 3 of 78 plain overlayers, and in 33 of 76 rebuilt layers. Those 33 differed by a median 3% of the mean reaction energy (0.04 eV), and four by over 10%. On the same structures and one k-point, VASP differed from our DFT code by a mean 0.7% in both 173 reaction energies (0.01 eV) and 100 removal energies (0.03 eV).", "doubts": ["Some of these results are doubtful; see the notes after them."], "lowest_structure_in_r²SCAN+rVV10": "The added atoms lie on the surface, and break none of its back bonds.", "reaction_energies_eV (negative is downhill)": [{"reaction": "1/2 Br₂(g) → Br(surface)", "mean_from_the_starting_surface": {"r²SCAN+rVV10": -2.08, "RPBE": -1.21, "rev-vdW-DF2": -1.81}, "methods_on_its_sign": "they agree", "mean_from_3_to_4_in_the_cell": {"r²SCAN+rVV10": -1.95, "RPBE": -1.05, "rev-vdW-DF2": -1.71}}, {"reaction": "Br(g) → Br(surface)", "mean_from_the_starting_surface": {"r²SCAN+rVV10": -3.25, "RPBE": -2.33, "rev-vdW-DF2": -3.05}, "methods_on_its_sign": "they agree"}, {"reaction": "HBr(g) → Br(surface) + 1/2 H₂(g)", "mean_from_the_starting_surface": {"r²SCAN+rVV10": -1.56, "RPBE": -0.74, "rev-vdW-DF2": -1.36}, "methods_on_its_sign": "they agree"}], "taking_off_an_atom": {"about": "The energy to take one atom of the surface into the gas, alone or with ligands from within 5 Å. PET-MAD-S ranked up to 12 unlike atoms that have enough within that reach, mostly with only their own and the nearest others, and DFT relaxed what the easiest of those left behind. That had no further search, so each value is an upper bound on its reaction's energy in this cell. A lone atom was taken from a modified site. Bonds and moves are net changes, since a like atom can drop into the hole. Only these products were tried.", "from_this_surface": [{"leaves_as": "Pd(g)", "its_unpaired_electrons_in_r²SCAN+rVV10": 0, "energy_eV": {"r²SCAN+rVV10": 5.19, "RPBE": 3.49, "rev-vdW-DF2": 4.65}, "methods_on_the_sign": "they agree", "bonds_cut": {"Pd–Pd": 9, "Pd–Br": 1}, "atoms_tried": 1, "largest_move_of_the_rest_Å": 0.48, "doubts": ["Some of these results are doubtful; see the notes after them."], "notes_on_the_results": {"doubts": ["It's magnetic in r²SCAN+rVV10 (23.2 μB over all atoms) but hardly or not at all in RPBE, so that may be r²SCAN's known excess of magnetism.", "In r²SCAN+rVV10 the program warned of: unconfirmed state.", "In RPBE the program warned of: unconfirmed state.", "In rev-vdW-DF2 the program warned of: unconfirmed state."]}}, {"leaves_as": "PdBr₂(g)", "its_unpaired_electrons_in_r²SCAN+rVV10": 2, "energy_eV": {"r²SCAN+rVV10": 6.23, "RPBE": 3.49, "rev-vdW-DF2": 5.55}, "methods_on_the_sign": "they agree", "bonds_cut": {"Pd–Pd": 9, "Pd–Br": 5}, "its_ligands": "It had 1 of its 2 ligands, and took 1 from other atoms.", "atoms_tried": 1, "largest_move_of_the_rest_Å": 0.12, "doubts": ["Some of these results are doubtful; see the notes after them."], "notes_on_the_results": {"doubts": ["It's magnetic in r²SCAN+rVV10 (23.1 μB over all atoms) but hardly or not at all in RPBE, so that may be r²SCAN's known excess of magnetism.", "In r²SCAN+rVV10 the program warned of: unconfirmed state.", "In RPBE the program warned of: unconfirmed state.", "In rev-vdW-DF2 the program warned of: unconfirmed state."]}}], "from_the_starting_surface": [{"leaves_as": "Pd(g)", "its_unpaired_electrons_in_r²SCAN+rVV10": 0, "energy_eV": {"r²SCAN+rVV10": 5.48, "RPBE": 3.9, "rev-vdW-DF2": 4.99}, "methods_on_the_sign": "they agree", "bonds_cut": {"Pd–Pd": 9}, "atoms_tried": 1, "largest_move_of_the_rest_Å": 0.06, "doubts": ["Some of these results are doubtful; see the notes after them."], "notes_on_the_results": {"doubts": ["It's magnetic in r²SCAN+rVV10 (23.8 μB over all atoms) but hardly or not at all in RPBE, so that may be r²SCAN's known excess of magnetism.", "In r²SCAN+rVV10 the program warned of: unconfirmed state.", "In RPBE the program warned of: unconfirmed state.", "In rev-vdW-DF2 the program warned of: unconfirmed state."]}}]}, "the_modified_layer": {"about": "All in r²SCAN+rVV10, as means over each group. For the surface's own atoms, two numbers are the values before and after the modification. Bonds are judged by distance. A back bond joins two of the starting surface's atoms, other than H and terminal groups, and counts as broken once it's 25% longer or another atom has gone into it. ICOHP (more negative for a stronger covalent bond, and not a bond energy) and the bond order ICOBI come from our DFT code's own, still provisional projection, and compare only between bonds of the same elements. Bader's charges are left out where their basins are in doubt. Löwdin's depend on the projection, and show only trends.", "added_atoms": [{"atoms": "4 Br, bonded to 3 Pd, in an fcc hollow", "height_over_those_Å": 1.99, "Bader_charge_e": -0.28, "Löwdin_charge_e": -0.21, "Br–Pd": {"length_Å": 2.569, "ICOHP_eV": -1.53, "ICOBI": 0.25}}], "lowest_and_highest_added_atom_over_the_starting_top_Å": [2.0, 2.0], "mean_distance_to_the_nearest_like_added_atom_Å": {"Br": 4.76}, "the_surface's_atoms": [{"atoms": "12 Pd, bonded to 1 Br of the added atoms", "rise_Å": 0.0, "Bader_charge_e": [-0.04, 0.08], "change_of_Löwdin_charge_e": 0.12, "size_of_the_Hirshfeld_moment_μB": [0.35, 0.38], "back_bonds_an_atom": {"before": 9.0, "kept": 9.0}, "kept_back_bonds": {"to": "Pd", "length_Å": [2.754, 2.751], "ICOHP_eV": [-0.91, -0.85], "ICOBI": [0.171, 0.149]}}], "broken_back_bonds_in_the_cell": 0, "the_cell's_net_and_summed_absolute_moments_μB": {"before": [24.22, 24.2], "after": [23.97, 23.9]}}, "levels_eV": {"work_function_before_and_after": {"r²SCAN+rVV10": [5.26, 5.39], "RPBE": [5.03, 5.08], "rev-vdW-DF2": [5.5, 5.37]}, "its_change": {"r²SCAN+rVV10": 0.14, "RPBE": 0.06, "rev-vdW-DF2": -0.13}}, "other_structures": {"others_that_r²SCAN+rVV10_relaxed_to_within_0.01_to_0.2_eV_a_cell": 1, "some_with_other_sites_or_bonds (which needn't be the next lowest)": [{"r²SCAN+rVV10_energy_above_this_one_eV_a_cell": 0.39, "added_atoms": "4 Br bonded to 3 Pd. Broken bonds of the surface's own: 12. New ones: 12."}]}, "structure": {"about": "Relaxed in r²SCAN+rVV10, in Cartesian Å, and without its 36 deepest atoms.", "cell": [[9.529, 0.0, 0.0], [-4.765, 8.253, 0.0], [0.0, 0.0, 28.0]], "added": ["Br 2.38 1.38 12.98", "Br 4.77 5.50 12.98", "Br 7.15 1.38 12.98", "Br 0.00 5.50 12.98"], "others": ["Pd -3.19 8.22 10.98", "Pd -0.81 4.10 10.98", "Pd 1.57 8.22 10.98", "Pd 3.95 4.10 10.98", "Pd -0.81 6.91 10.98", "Pd 1.57 2.78 10.98", "Pd 3.95 6.91 10.98", "Pd 6.34 2.78 10.98", "Pd -3.14 5.50 10.98", "Pd -0.76 1.38 10.98", "Pd 1.62 5.50 10.98", "Pd 4.00 1.37 10.98", "Pd -3.97 6.88 8.74", "Pd 0.80 6.88 8.74", "Pd 3.17 5.50 8.74", "Pd 0.78 1.37 8.74", "Pd -1.58 2.76 8.74", "Pd -1.60 5.50 8.74", "Pd -1.58 8.24 8.74", "Pd 0.80 4.12 8.74", "Pd 5.55 1.37 8.74", "Pd 3.18 2.76 8.74", "Pd 3.18 8.24 8.74", "Pd 5.56 4.12 8.74"]}, "notes_on_the_results": {"doubts": ["It's magnetic in r²SCAN+rVV10 (23.9 μB over all atoms) but hardly or not at all in RPBE, so that may be r²SCAN's known excess of magnetism.", "In r²SCAN+rVV10 the program warned of: unconfirmed state.", "In RPBE the program warned of: unconfirmed state.", "In rev-vdW-DF2 the program warned of: unconfirmed state.", "Of the starting surface: It's magnetic in r²SCAN+rVV10 (24.2 μB over all atoms) but hardly or not at all in RPBE, so that may be r²SCAN's known excess of magnetism."]}, "run_times": ["r²SCAN+rVV10 relaxation of the starting surface in our DFT code, with other functionals' single points (60 atoms): 1,795 s on 16 vCPUs (AMD EPYC).", "r²SCAN+rVV10 relaxations of a gas in our DFT code, with other functionals' single points, 6 runs (1 to 3 atoms): 29 to 2,211 s each on 8 vCPUs (AMD EPYC, Intel Xeon).", "relaxations with the treatment undone, on the learned potential PET-MAD-S (1.6): 20 s on 32 vCPUs (Intel Xeon 6975P-C).", "r²SCAN+rVV10 relaxations of the surfaces that products leave behind, in our DFT code, with other functionals' single points, 2 runs (59 to 63 atoms): 1,076 to 2,819 s each on 32 vCPUs (AMD EPYC, Intel Xeon).", "basin hopping on the learned potentials PET-MAD-XS and PET-MAD-S (1.6), 2 runs (64 atoms): 710 to 798 s each on 16 vCPUs (AMD EPYC).", "r²SCAN+rVV10 relaxations of a coverage's candidates in our DFT code, with other functionals' single points (64 atoms): 3,060 s on 32 vCPUs (AMD EPYC).", "relaxations with a learned potential, and not DFT, 2 runs (64 atoms): 1 s each on one shared H100."]}